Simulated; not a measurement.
{"material": "amorphous Si₈₇Al₁₃ oxynitride with 43% N", "nominal_atomic_percent": {"Al": 5.01, "N": 26.41, "O": 35.01, "Si": 33.56}, "how_its_cells_were_made": "The learned potential PET-MAD-S 1.6 cooled 6 melts of about 99 atoms (starting temperature 3600 to 4400 K) at 79 to 96 K/ps, with its pressure corrected to DFT's, to 45% of their starting temperature, and then to 300 K in a few ps. VASP, in r²SCAN+rVV10 without spin, then relaxed each glass's atoms and volume at 0 K. Springs kept the hot anions from pairing. So fast a quench leaves more disorder than a real glass has, and the composition may really crystallise or unmix.", "cell": "Number 4 of 6. One cell's values scatter about the glass's.", "atoms_in_the_cell": {"Al": 5, "N": 25, "O": 34, "Si": 32}, "structure": {"method": "A learned potential's quench, last relaxed in r²SCAN+rVV10 by our DFT code.", "cubic_cell_side_angstrom": 10.665, "positions_angstrom": {"Al": [[6.36, 4.37, 8.42], [9.52, 3.33, 9.43], [1.45, 4.43, 7.99], [4.55, 5.67, 4.25], [0.51, 10.2, 1.91]], "N": [[3.54, 4.05, 3.58], [4.4, 1.1, 3.12], [3.7, 3.39, 0.83], [7.58, 8.85, 7.23], [10.08, 8.74, 2.01], [6.36, 2.78, 7.4], [6.96, 0.55, 5.75], [4.45, 8.9, 2.09], [5.24, 5.2, 9.66], [8.69, 7.08, 8.54], [4.67, 2.67, 9.36], [5.89, 0.12, 8.42], [2.56, 1.81, 5.03], [9.02, 5.08, 6.31], [2.02, 9.6, 0.97], [3.16, 9.62, 4.58], [4.89, 9.19, 6.78], [0.8, 0.44, 3.6], [6.35, 5.04, 4.68], [5.65, 7.88, 8.99], [0.86, 7.16, 10.44], [10.61, 0.79, 0.61], [2.53, 4.93, 9.36], [1.13, 10.37, 8.97], [6.62, 5.91, 7.28]], "O": [[7.25, 8.47, 2.35], [8.81, 7.05, 3.82], [5.18, 6.54, 2.93], [2.34, 8.52, 6.94], [10.03, 3.5, 0.38], [6.14, 7.08, 0.7], [7.71, 2.86, 4.78], [3.89, 6.95, 5.32], [3.54, 7.08, 0.23], [10.43, 4.67, 8.58], [8.56, 9.64, 4.16], [5.58, 1.23, 0.76], [1.69, 2.72, 7.67], [1.49, 0.21, 6.42], [8.33, 4.62, 2.86], [2.96, 1.05, 10.51], [2.03, 5.19, 1.34], [10.42, 8.9, 7.16], [0.02, 2.93, 5.08], [10.08, 6.13, 1.7], [5.8, 9.58, 4.16], [3.85, 1.27, 7.28], [8.11, 4.37, 8.93], [6.22, 3.13, 2.55], [1.11, 5.03, 6.39], [7.12, 0.75, 2.91], [3.55, 9.44, 9.39], [1.82, 7.49, 2.32], [9.23, 9.81, 9.31], [10.63, 5.23, 4.05], [9.73, 1.72, 8.89], [9.72, 2.21, 2.74], [1.31, 2.85, 2.35], [5.17, 2.6, 5.15]], "Si": [[7.13, 3.91, 3.64], [3.63, 8.45, 5.87], [5.12, 6.79, 10.19], [2.95, 8.29, 1.47], [10.56, 4.55, 5.5], [8.74, 8.48, 3.01], [2.0, 0.19, 4.72], [10.28, 0.38, 9.63], [2.42, 1.7, 6.74], [5.87, 1.56, 2.32], [4.39, 10.0, 3.42], [9.07, 5.49, 8.07], [3.96, 4.14, 9.92], [10.49, 2.32, 1.31], [2.02, 6.03, 10.57], [3.9, 2.46, 4.18], [2.37, 10.27, 10.15], [7.18, 10.46, 4.22], [9.09, 8.73, 8.1], [6.61, 2.23, 5.82], [9.45, 5.75, 3.09], [0.36, 2.11, 3.72], [6.99, 7.41, 8.01], [2.69, 3.94, 2.08], [7.38, 5.43, 5.9], [4.24, 1.93, 0.16], [4.87, 9.34, 8.51], [5.81, 7.76, 2.13], [5.22, 1.69, 8.12], [1.2, 9.54, 7.48], [6.42, 10.07, 6.89], [0.36, 7.43, 1.35]]}}, "density": {"method": "The volume that VASP's r²SCAN+rVV10 gave after the learned potential's quench.", "known_error": "It was 4% from the measured density (root mean square) in 45 oxide glasses and dense films.", "g_per_cm3": 2.64}, "thermal_conductivity": {"method": "Calculated by the harmonic theory of Allen and Feldman, in r²SCAN+rVV10 without spin, by our plane-wave PAW DFT code. That relaxed the cell's atoms again at its volume, to 0.003 eV/Å, and found its force constants by perturbation theory, at 500 eV and Γ. They were interpolated to 4×4×4 wavevectors, with the long-ranged forces of the Born charges. A mode's diffusivity sums its couplings to the others by the heat flux, and we gave that sum's delta function a Gaussian's standard deviation of 1.7 meV, which is four spacings of the lower half of the modes. The modes have Bose–Einstein statistics, and the structure is frozen at every temperature. Anharmonicity, the long free paths of sound waves, any electrons' heat and a film's interfaces are left out.", "known_error": "It usually reads low, and it failed its check on films. For about 55 bulk oxide glasses at room temperature, it gave a median 0.8 of the measured value, and 0.65 to 1.1 for eight in ten. About a quarter of those were measured as diffusivities, which we multiplied by our own heat capacities. For 19 oxide and nitride films the median was 0.8 too, but that range was 0.5 to 1.6, and it predicted the changes between one laboratory's films no better than assuming none. In–Zn and In–Ga–Zn oxides read 0.45 to 0.75, and no oxide of Hf or Zr could be checked. Other temperatures are nearly unchecked, and the cold values can be much lower still, as Si₃N₄'s was at 100 K.", "at_300_k_w_per_m_k": 1.02, "along_x_y_and_z_at_300_k_w_per_m_k": [0.961, 1.08, 1.04], "by_temperature_w_per_m_k": {"100 K": 0.42, "150 K": 0.644, "200 K": 0.809, "250 K": 0.932, "300 K": 1.02, "400 K": 1.15, "500 K": 1.23, "600 K": 1.28}}, "dielectric_response": {"method": "Perturbation theory in r²SCAN+rVV10 by our DFT code, on a shifted 2×2×2 mesh, with the ions' part from the harmonic modes at Γ. One soft mode can dominate that part in a cell.", "known_error": "These weren't themselves checked against measurements. In 356 oxide cells both constants were a median 2% above those of a method in VASP, whose static constant erred by about 25% against measured oxides. That one was 1.6 to 1.8 times too high for five of nine films with much La or Zr, and only 0.4 to 0.6 of the four highest measured constants, those of Nb₂O₅, SrTa₂O₆, LaLuO₃ and a bismuth borate.", "electronic_dielectric_constant": 2.93, "static_dielectric_constant": 6.11, "mean_born_charges_e": {"Al": 2.78, "N": -2.14, "O": -1.79, "Si": 3.14}}, "run_times": ["r²SCAN+rVV10 relaxation, perturbation theory with a field and Allen–Feldman sums in our DFT code (96 atoms): 382 s on 16 vCPUs (AMD EPYC)."]}